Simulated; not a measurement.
{"formula": "BaHfTe3", "space_group": "Pnma", "property": "surface energy and band edges", "of": {"face": "(1 0 1)", "termination": "half a plane of Te, with Ba at 0.91 Å beneath it as cut"}, "method": {"name": "r²SCAN+rVV10 on a slab, with HSE06 for the band edges that are marked so", "program": "dft", "known_error": "In our tests on ten faces, ionisation energies were on average 0.4 eV off in HSE06 and 0.8 in r²SCAN, and up to 1.1 and 1.7 too low (MgO), and seven faces' affinities 0.3 and 0.4 eV off on average, and up to 0.9 and 1.2; the surface energy is untested."}, "notes": ["The cut leaves half of one plane on each side, and a face that ends in a whole plane can have very different values.", "The slab is bare and stoichiometric. A learned potential (PET-OMat) chose its cut and starting positions, from which r²SCAN+rVV10 relaxed it, with its middle held. A reconstruction may have been missed.", "The remaining notes are on the crystal's structure and ground state.", "The ground state's band edges weren't searched for again with spin–orbit coupling, so its gap with that may be too wide. The ground state's two gaps alone don't show whether spin–orbit coupling has inverted the bands."], "caution": "Some of these results are doubtful; see the notes after them.", "values": {"surface_energy_J_per_m2": 0.47, "ionisation_energy_eV": 4.58, "electron_affinity_eV": 4.41, "ionisation_energy_hse06_eV": 4.66, "electron_affinity_hse06_eV": 4.31, "gap_at_face_eV": 0.17, "tensile_surface_stress_averaged_over_directions_N_per_m": 0.4, "outer_atoms_move_out_from_slab_middle_A": {"Te": 0.08}}, "structure": {"cell": {"a": 9.7, "b": 4.279, "c": 16.023}, "sites": [["Ba", "4c", 0.0666, 0.25, 0.1743], ["Hf", "4c", 0.3377, 0.25, 0.9425], ["Te", "4c", 0.2129, 0.25, 0.7855], ["Te", "4c", 0.3356, 0.25, 0.5053], ["Te", "4c", 0.4726, 0.25, 0.1069]], "relaxed_in": "r²SCAN+rVV10", "starting_structure": "a calculated one from the Alexandria database", "slab": {"atoms": 60, "thickness_A": 24.9, "surface_cell": {"a": 4.28, "b": 18.73, "gamma": 90.0}}}, "ground_state": {"method": "r²SCAN+rVV10", "program": "dft", "energy_above_hull_meV_per_atom": 0, "magnetic_order": "none"}, "notes_on_the_results": {"notes": ["The cut breaks 12.5 Ba–Te (3.51 to 3.65 Å) bonds per nm², besides 2.5 Ba–Te (4.08 Å) contacts, for the two new faces together.", "The values leave out spin–orbit coupling, which takes the crystal's gap from 0.17 to 0.10 eV, and can move both band edges. If it inverts the bands, the real face may have states that cross the gap.", "The remaining notes are on the crystal's structure and ground state.", "In r²SCAN+rVV10, a gap as narrow as this crystal's is often half the real one, or less."]}, "run_times": {"this_property": ["The learned potential PET-OMat, first guess at the structure, which DFT may not use (20 atoms): 10 s on 4 vCPUs (AMD EPYC).", "The learned potential PET-OMat, screening and relaxations of candidate slabs, 3 runs (at most 128 atoms): from 26 s (1 face) to 7.5 min (14 faces) on 16 vCPUs (AMD EPYC), summing to 9.1 min.", "r²SCAN+rVV10 relaxation in a fixed cell, 5 runs (cell with vacuum): from 43 s (20 atoms, 18 k-points, 5 steps) to 3.4 min (60 atoms, 12 k-points, 6 steps) on 16 vCPUs (Intel Xeon), summing to 7.6 min.", "r²SCAN+rVV10 single point, 9 runs: from 15 s (40 atoms, 4 k-points, cell with vacuum) to 1.7 min (60 atoms, 14 k-points, cell with vacuum) on 16 vCPUs (Intel Xeon), summing to 6.5 min.", "r²SCAN+rVV10 single point (20 atoms, 8 k-points, cell with vacuum): 30 s on 4 vCPUs (Intel Xeon).", "r²SCAN+rVV10 single point with band energies, 2 runs (cell with vacuum): 2.4 min (40 atoms, 21 k-points, bands at 21 k-points) and 3.1 min (60 atoms, 14 k-points, bands at 15 k-points) on 16 vCPUs (Intel Xeon).", "r²SCAN+rVV10 single point with band energies, 2 runs (20 atoms, bands at 1 k-point): 33 s (30 k-points) and 40 s (32 k-points) on 4 vCPUs (Intel Xeon).", "HSE06 single point with band energies, 3 runs (20 atoms, 24 k-points): from 63 s (bands at 3 k-points) to 66 s (bands at 4 k-points) on 32 vCPUs, summing to 3.2 min.", "HSE06 single point, 2 runs (cell with vacuum): 91 s (20 atoms, 8 k-points) and 3.6 min (40 atoms, 4 k-points) on 16 vCPUs (Intel Xeon).", "Together these used 11 vCPU-hours.", "These runs were for 3 cuts of its faces together."]}}